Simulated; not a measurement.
{"formula": "AlPO4", "space_group": "C222_1", "property": "elastic stiffness", "method": {"name": "r²SCAN, from the stresses under strains of about 1% with the atoms relaxed, at 0 K", "program": "dft", "known_error": "In our tests of r²SCAN on semiconductors and insulators without moments, the bulk modulus was typically 6% from the measured one (167 crystals), and the shear modulus 4%, mostly too high (57)."}, "notes": ["The constants are the independent ones, in Voigt's notation, with x along a and y in the plane of a and b.", "The first three moduli are a polycrystal's, as Hill's means of Reuss's and Voigt's bounds, and they give the sound speeds and the Debye temperature. The hydrostatic bulk modulus is a single crystal's, in the limit of zero pressure. The minimum conductivity is Cahill's estimate of what vibrations alone would carry in the same solid fully disordered, at high temperature, and isn't the crystal's.", "An elastically stable crystal can still have unstable vibrations.", "The remaining notes are on the crystal's structure and ground state.", "The gap in r²SCAN is typically 20 to 30% too narrow, by our tests."], "caution": "The crystal's structure or ground state is in some doubt; see the notes after the results.", "structure": {"cell": {"a": 7.096, "b": 7.111, "c": 6.996}, "sites": [["Al", "4a", 0.1974, 0, 0], ["P", "4b", 0, 0.3043, 0.25], ["O", "8c", 0.0541, 0.1828, 0.0784], ["O", "8c", 0.1662, 0.4286, 0.3067]], "relaxed_in": "r²SCAN", "starting_structure": "a calculated one from the Materials Project"}, "values": {"bulk_modulus_GPa": 12.3, "shear_modulus_GPa": 30.8, "young_modulus_GPa": 50.4, "poisson_ratio": -0.18, "elastically_stable": true, "elastic_constants_GPa": {"C11": 41.8, "C12": 5.0, "C13": -4.7, "C22": 42.3, "C23": -4.6, "C33": 37.0, "C44": 53.6, "C55": 56.1, "C66": 20.3}, "density_g_per_cm3": 2.29, "hydrostatic_bulk_modulus_GPa": 12.1, "bulk_modulus_bounds_GPa": [12.1, 12.5], "shear_modulus_bounds_GPa": [27.2, 34.4], "universal_anisotropy_index": 1.4, "bulk_over_shear_modulus": 0.4, "young_moduli_along_x_y_z_GPa": [40.7, 41.3, 36.1], "linear_compressibilities_along_x_y_z_per_TPa": [24.7, 24.3, 33.2], "longitudinal_sound_speed_km_per_s": 4.82, "transverse_sound_speed_km_per_s": 3.66, "mean_sound_speed_km_per_s": 3.92, "debye_temperature_K": 477, "minimum_lattice_thermal_conductivity_W_per_m_K": 1.1}, "measured": ["Measured on AlPO4 (α-quartz type, P3121): Debye temperature 492.5 K (298 K, from elastic constants, ultrasonic pulse).", "Measured on AlPO4 (α-quartz type, P3121): Poisson's ratio 0.09 (298 K, Hill average from single-crystal constants, ultrasonic pulse).", "Measured on AlPO4 (berlinite, P3121): bulk modulus 29.3 GPa (single crystal, 298 K, adiabatic).", "Measured on AlPO4 (berlinite, P3121): bulk modulus 36 GPa (single crystal, isothermal, K' assumed 4, diamond anvil cell XRD).", "Measured on AlPO4 (berlinite, P3121): bulk modulus 36 GPa (single crystal, isothermal, pressure derivative assumed 4, static compression).", "Measured: density 2.28 g/cm³ (orthorhombic (pseudotetragonal), calculated from X-ray cell).", "Measured on AlPO4 (α-quartz type, P3121): longitudinal speed of sound 5.29 km/s (298 K, Hill average from single-crystal constants, ultrasonic pulse).", "Measured on AlPO4 (α-quartz type, P3121): shear modulus 33.02 GPa (298 K, Hill average from single-crystal constants, ultrasonic pulse).", "Measured on AlPO4 (berlinite, P3121): shear modulus 33 GPa (single crystal, 298 K, isotropic average).", "Measured on AlPO4 (α-quartz type, P3121): transverse speed of sound 3.55 km/s (298 K, Hill average from single-crystal constants, ultrasonic pulse)."], "ground_state": {"method": "r²SCAN", "program": "dft", "energy_above_hull_meV_per_atom": 8, "magnetic_order": "none"}, "notes_on_the_results": {"notes": ["The remaining notes are on the crystal's structure and ground state.", "The crystal lies 8 meV per atom above another structure of this formula, a measured one (COD 9010367) in space group P3_121."]}, "run_times": {"this_property": ["r²SCAN relaxation in a fixed cell for the elastic constants, 6 runs (12 atoms, 96 k-points, 5 steps): 12 to 14 s each on 16 vCPUs (AMD EPYC), summing to 75 s.", "r²SCAN relaxation in a fixed cell for the elastic constants (12 atoms, 96 k-points, 3 steps): 20 s on 4 vCPUs (AMD EPYC).", "Together these used 21 vCPU-minutes."]}}